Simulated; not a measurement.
{"formula": "LuTeI", "space_group": "P3m1", "property": "relaxed structure and formation energy", "method": {"name": "r²SCAN+rVV10", "program": "our DFT code", "known_error": "On layered crystals in our tests, it missed measured formation enthalpies by 0.08 eV per atom and volumes by 1.9% on average. Its competing phases and elements may have used any of our builds. Put on one zero, their energies agreed within 0.13 meV per atom in nine of ten, but about one magnetic run in fifty ended in another state."}, "notes": ["A learned potential took the relaxation's first steps, and DFT finished it. No distortion of lower symmetry was looked for, except any that an order of spins or orbitals brings, so the crystal may be unstable against one.", "The values with spin–orbit coupling rest on a further run, with no atom moved. All the others leave it out. In our tests on six compounds, our DFT code and VASP differed by 0.01 eV per atom on average in the coupling's effect on the formation energy.", "The hull is built from a list of measured and predicted phases of these elements, in the same method. Most of those were relaxed by a learned potential and then loosely by DFT, which in a few left the potential's cell as it was.", "The formation energy is relative to hcp Lu (ferromagnetic in r²SCAN+rVV10, unlike the real metal; the moments lower that metal by about 25 meV per Lu atom), trigonal Te and solid I₂.", "Our list of phases has no other structure of this formula, so none was compared.", "The gap in r²SCAN+rVV10 is typically 20 to 30% too narrow, by our tests.", "With spin–orbit coupling a gap in r²SCAN+rVV10 is usually too narrow, so it needn't be nearer the real one than the gap without."], "structure": {"cell": {"a": 4.246, "c": 6.894}, "sites": [["Lu", "1a", 0, 0, 0], ["Te", "1b", "1/3", "2/3", 0.2298], ["I", "1c", "2/3", "1/3", 0.7209]], "relaxed_in": "r²SCAN+rVV10", "before_relaxation": {"source": "a calculated one from the Alexandria database", "space_group": "P3m1", "cell": {"a": 4.291, "c": 7.403}, "sites": [["Lu", "1a", 0, 0, 0], ["Te", "1b", "1/3", "2/3", 0.2137], ["I", "1c", "2/3", "1/3", 0.7371]]}}, "values": {"formation_energy_eV_per_atom": -1.5, "energy_above_hull_meV_per_atom": 45, "cohesive_energy_eV_per_atom": 4.35, "band_gap_eV": 2.12, "gap_is_direct": false, "least_direct_gap_eV": 2.82, "density_g_per_cm3": 6.62, "volume_Å3_per_atom": 35.89, "magnetic_order": "none", "formation_energy_with_spin_orbit_eV_per_atom": -1.485, "band_gap_with_spin_orbit_eV": 1.84, "least_direct_gap_with_spin_orbit_eV": 2.62, "dimensions_of_bonding": 2, "is_polar": true, "nearest_neighbours_Å": {"Lu–Te": 2.92, "Lu–I": 3.12}, "neighbours": {"Lu": "3 Te at 2.92 Å and 3 I at 3.12 Å [LuTe₃I₃ octahedron, angles 86 to 93°]", "Te": "3 Lu at 2.92 Å", "I": "3 Lu at 3.12 Å"}, "lowest_mixture_of_other_formulas": [{"formula": "Lu2Te3", "space_group": "Fddd", "share_of_atoms": 0.556, "formation_energy_eV_per_atom": -1.55, "structure_is_from": "the Materials Project"}, {"formula": "LuI3", "space_group": "R-3", "share_of_atoms": 0.444, "formation_energy_eV_per_atom": -1.539, "structure_is_by_analogy": true}], "energy_above_that_mixture_meV_per_atom": 45}, "notes_on_the_results": {"notes": ["Through its 3 Te and 3 I, Lu shares edges with 6 Lu.", "The strongest bonds, judged by their lengths, form layers, and the shortest contact between those is Te–I at 4.18 Å.", "No moments survive from a start with parallel spins.", "The band gap is indirect, from Γ to M. The least direct gap lies at L."]}, "run_times": {"relaxation_and_ground_state": ["The learned potential PET-MAD, first guess at the structure, which DFT may not use (3 atoms): 10 s on 4 vCPUs (Intel Xeon).", "Our DFT code, r²SCAN+rVV10 single point, 2 runs (3 atoms): 3 s (75 k-points) and 7 s (108 k-points, spin-polarised) on 4 vCPUs (AMD EPYC).", "Our DFT code, r²SCAN+rVV10 relaxation, 2 runs (3 atoms): 13 s (108 k-points, 6 steps) and 25 s (450 k-points, 2 steps) on 4 vCPUs (Intel Xeon).", "Our DFT code, r²SCAN+rVV10 single point with band energies, 2 runs (3 atoms, 108 k-points): 6 s (bands at 70 k-points) and 8 s (bands at 14 k-points) on 4 vCPUs.", "Our DFT code, r²SCAN+rVV10+SOC single point with band energies (3 atoms, 75 k-points, bands at 8 k-points): 21 s on 4 vCPUs (Intel Xeon).", "Our DFT code, r²SCAN+rVV10+SOC single point with band energies (3 atoms, 75 k-points, with a search for the band edges over many further k-points): 14 s on 16 vCPUs (Intel Xeon).", "Together these used 9.9 vCPU-minutes."]}}